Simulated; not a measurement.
{"formula": "Zr2Sb", "space_group": "I4/mmm", "property": "surface energy and work function", "of": {"face": "(1 0 1)", "termination": "half a plane of Zr, with Zr at 0.71 Å and Sb at 1.45 Å beneath it as cut"}, "method": {"name": "r²SCAN on a slab", "program": "dft", "known_error": "In our r²SCAN tests, work functions were 0.2 eV too low on average and up to 0.7 (37 faces of 16 crystals), and five elements' mean surface energies within 21% of measurement; compounds' are untested."}, "notes": ["The surface stress is rough: in our test on one face of a metal, it went from 0.8 to 1.9 N/m with the mesh and the thickness.", "The cut leaves half of one plane on each side, and a face that ends in a whole plane can have very different values.", "The cut breaks 23.5 Zr–Zr (2.92 to 3.74 Å) and 17.6 Zr–Sb (2.99 to 3.02 Å) bonds per nm², for the two new faces together.", "The slab is bare and stoichiometric. A learned potential (PET-OMat) chose its cut and starting positions, from which r²SCAN relaxed it. A reconstruction may have been missed, and no other thickness was tried.", "The values leave out spin–orbit coupling."], "structure": {"cell": {"a": 4.134, "c": 15.928}, "sites": [["Zr", "4c", 0, 0.5, 0], ["Zr", "4e", 0, 0, 0.1769], ["Sb", "4e", 0, 0, 0.3614]], "relaxed_in": "r²SCAN", "starting_structure": "a calculated one from the Materials Project", "slab": {"atoms": 48, "thickness_A": 16.0, "surface_cell": {"a": 4.13, "b": 16.46, "gamma": 90.0}}}, "values": {"surface_energy_J_per_m2": 1.67, "work_function_eV": 3.17, "tensile_surface_stress_averaged_over_directions_N_per_m": 0.6, "outer_atoms_move_out_from_slab_middle_A": {"Zr": -0.17}}, "ground_state": {"method": "r²SCAN", "program": "dft", "energy_above_hull_meV_per_atom": 0, "magnetic_order": "none"}, "notes_on_the_results": {"notes": ["Another cut of this face gives 1.68 J/m², as the mean of its two sides."]}, "run_times": {"this_property": ["The learned potential PET-OMat, first guess at the structure, which DFT may not use (6 atoms): 7 s on 4 vCPUs (Intel Xeon).", "The learned potential PET-OMat, screening and relaxations of candidate slabs, 3 runs (at most 112 atoms): from 39 s (1 face) to 2.9 min (12 faces) on 16 vCPUs (AMD EPYC), summing to 4.3 min.", "r²SCAN relaxation in a fixed cell, 5 runs (cell with vacuum): from 13 s (12 atoms, 81 k-points, 4 steps) to 4.5 min (60 atoms, 21 k-points, 6 steps) on 16 vCPUs (AMD EPYC), summing to 8.6 min.", "r²SCAN single point, 4 runs: from 28 s (12 atoms, 196 k-points, cell with vacuum) to 84 s (6 atoms, 1,666 k-points) on 4 vCPUs (AMD EPYC), summing to 3.8 min.", "r²SCAN single point, 6 runs: from 27 s (12 atoms, 952 k-points) to 2.1 min (48 atoms, 56 k-points, cell with vacuum) on 16 vCPUs (AMD EPYC), summing to 8.2 min.", "Together these used 5.9 vCPU-hours.", "These runs were for 5 cuts of its faces together."]}}